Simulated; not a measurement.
{"formula": "MgHfMoO6", "space_group": "P4_2nm", "property": "effective masses", "method": {"name": "r²SCAN without spin–orbit coupling or phonons, as the bare bands' conductivity masses, averaged over each edge's carriers at 300 K", "program": "The DFT code and BoltzTraP2 26.3.1", "known_error": "In our tests against HSE06 with spin–orbit coupling, r²SCAN's mean masses were 8% off for the electrons of 12 semiconductors and 13% off for the holes of nine, which were mostly too light."}, "notes": ["A carrier's mass is the harmonic mean over directions.", "The distance to the next band is the least at one k-point, among the states within 0.1 eV of the edge.", "The remaining notes are on the crystal's structure and ground state.", "The gap in r²SCAN is typically 20 to 30% too narrow, by our tests."], "values": {"electron_mass_mₑ": 2.7, "electron_masses_by_direction_mₑ": {"in the ab plane": 3.6, "along c": 1.7}, "electron_density_of_states_mass_mₑ": 6.0, "effective_density_of_conduction_states_at_300_K_per_cm3": 3.7e+20, "conduction_bottom_at": "Γ", "distance_to_the_next_conduction_band_eV": 0.04, "hole_mass_mₑ": 2.1, "hole_masses_by_direction_mₑ": {"in the ab plane": 1.9, "along c": 2.6}, "hole_density_of_states_mass_mₑ": 2.2, "effective_density_of_valence_states_at_300_K_per_cm3": 7.9e+19, "valence_top_at": "Γ", "distance_to_the_next_valence_band_eV": 0.24}, "structure": {"cell": {"a": 4.736, "c": 9.207}, "sites": [["Mg", "2a", 0, 0, 0], ["Hf", "2a", 0, 0, 0.3319], ["Mo", "2a", 0, 0, 0.6672], ["O", "4c", 0.1904, 0.1904, 0.5139], ["O", "4c", 0.1921, 0.1921, 0.8217], ["O", "4c", 0.2119, 0.2119, 0.1702]], "relaxed_in": "r²SCAN", "starting_structure": "a calculated one from the Alexandria database"}, "ground_state": {"method": "r²SCAN", "program": "dft", "energy_above_hull_meV_per_atom": 98, "magnetic_order": "none"}, "run_times": {"this_property": ["r²SCAN single point with band energies (18 atoms, 75 k-points, bands at 40 k-points): 27 s on 4 vCPUs (AMD EPYC).", "r²SCAN single point with band energies, 4 runs (18 atoms, 75 k-points): from 21 s (bands at 201 k-points) to 37 s (bands at 320 k-points) on 16 vCPUs (AMD EPYC), summing to 1.8 min.", "r²SCAN single point with band energies, 2 runs (18 atoms, 75 k-points): 12 s (bands at 1 k-point) and 17 s (bands at 25 k-points) on 4 vCPUs (AMD EPYC).", "BoltzTraP2, band interpolation and Boltzmann transport (18 atoms, 6 bands, 438 irreducible k-points): 19 s on 4 vCPUs (AMD EPYC).", "Together these used 34 vCPU-minutes."]}}